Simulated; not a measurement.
{"formula": "Ag3TaS4", "space_group": "P-43m", "property": "point defect", "of": {"defect": "P on S's site"}, "method": {"name": "HSE06 supercell at one k-point, with the atoms held where r²SCAN+rVV10 left them after a search in PBEsol, and corrected for its size", "program": "VASP 6.6.1, with our DFT code for the band gap and the permittivities, and pydefect 0.10.1 for the correction"}, "notes": ["Charges from +1 to −1 were calculated, in a supercell of 48 atoms whose images lie 10.4 Å apart. There, at one mean-value k-point, away from Γ, VASP relaxed nine defect structures with PBEsol, and then, with r²SCAN+rVV10, the best at each charge that the defect held. A relaxation stops, often at its first step in the second functional, once it is predicted to gain under 4 meV more in the first or 8 meV in the second, and that gain is counted. One that runs out of steps may have up to 50 meV left. The size correction (after Kumagai and Oba) uses a static permittivity of 4.9.", "Each charge's spin was chosen at a k-point that splits degenerate levels, and in PBEsol unless another came close there, so a higher one may be the true one. Only the nearest neighbours are listed, so longer bonds may be left out.", "The remaining notes are on the crystal's structure and ground state.", "r²SCAN+rVV10 puts Cu's and Ag's filled d levels too high, so such a compound's gap is typically 0.6 to 1.1 eV too narrow, and can close."], "caution": "Some of these results are doubtful; see the notes after them.", "values": {"host_band_gap_eV": 2.78, "stable_charges": [0, -1], "further_charges_may_be_stable": true, "transition_levels": [{"charges": "0/-1", "above_valence_band_eV": 1.0, "below_conduction_band_eV": 1.78}]}, "structure": {"cell": {"a": 6.015}, "sites": [["Ag", "3c", 0, 0.5, 0.5], ["Ta", "1b", 0.5, 0.5, 0.5], ["S", "4e", 0.2762, 0.2762, 0.2762]], "relaxed_in": "r²SCAN+rVV10", "starting_structure": "a calculated one, made by putting other elements into a structure from the Materials Project or the Crystallography Open Database and relaxing it with the learned potential PET-OMat"}, "ground_state": {"method": "r²SCAN+rVV10", "program": "our DFT code", "energy_above_hull_meV_per_atom": 34, "magnetic_order": "none"}, "notes_on_the_results": {"notes": ["VASP then ran HSE06 on three of the defect's structures and on the perfect cell, with the atoms held. Those are the states that were stable in r²SCAN or might become so, and the hybrid hasn't tested any other charge. The valence-band top is the perfect cell's highest level, moved by r²SCAN's step from its k-point to the true top, and the gap of 2.8 eV is HSE06's by our DFT code. These values leave out spin–orbit coupling, which narrows the ground state's gap by 0.05 eV.", "A charge of +1 isn't counted, since its last carriers may belong to the host, and stay near the defect only in so small a cell. But it may be a real state of the defect.", "As the Fermi level rises through the gap, the defect's charge seems to go from +1 to 0, then −1. (+1/0) isn't settled, and came out 0.06 eV above the valence-band top and 2.72 eV below the conduction-band bottom. (0/−1) lies 1.00 eV above the valence-band top and 1.78 eV below the conduction-band bottom.", "Counting from the valence-band top, the study from r²SCAN+rVV10's energies, in the same gap, has (0/−1) at 1.08 eV.", "At a charge of −1, it has 1 Ta at 2.40 Å and 3 Ag at 2.44 Å, where S had 1 Ta at 2.33 Å and 3 Ag at 2.53 Å. At a charge of 0, with one unpaired electron and 59% of the atoms' spin on one P, two Ag and one S, it has 1 Ta at 2.41 Å and 3 Ag at 2.42 to 2.48 Å, where S had 1 Ta at 2.33 Å and 3 Ag at 2.53 Å. At a charge of +1, with two unpaired electrons and 35% of the atoms' spin on one P, one Ag and one S, it has 1 Ta at 2.41 Å and 3 Ag at 2.45 Å, where S had 1 Ta at 2.33 Å and 3 Ag at 2.53 Å.", "HSE06 often makes so wide a gap too narrow, by a few tenths of an eV or, in the widest, by over 2 eV, so levels may lie further from one edge or both than is given, and one just inside the true gap may be missed."], "on_the_method": {"known_error": "Only two deep acceptors' levels were checked, which were 0.06 and 0.13 eV deeper than measured."}}, "run_times": {"this_property": ["Our DFT code, r²SCAN single point, 2 runs (8 atoms): 7 s (54 k-points) and 8 s (256 k-points) on 4 vCPUs (AMD EPYC).", "Our DFT code, r²SCAN single point with band energies, 3 runs (8 atoms, 54 k-points): from 7 s (bands at 6 k-points) to 11 s (bands at 4 k-points) on 4 vCPUs, summing to 26 s.", "Our DFT code, HSE06 single point with band energies (8 atoms, 54 k-points, bands at 2 k-points): 42 s on 16 vCPUs (AMD EPYC).", "Our DFT code, r²SCAN single point with band energies (8 atoms, 5×5×5 k-mesh, bands at 4 k-points): 6 s on 4 vCPUs (AMD EPYC).", "Our DFT code, r²SCAN DFPT Γ-point phonons, permittivity and Born charges with their ground state (8 atoms, 5×5×5 k-mesh, further k-points of its own for the field's response): 24 s on 16 vCPUs (AMD EPYC).", "pydefect, finite-size charge corrections, 16 runs: 2 to 3 s each on 4 vCPUs, summing to 42 s.", "Its runs, timed or not, include those on the perfect crystal, and the semilocal search for the defect's structures."]}}